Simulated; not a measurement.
{"formula": "Sr2InTaO6", "space_group": "C2/m", "property": "point defect", "of": {"defect": "interstitial H"}, "method": {"name": "HSE06 supercell at one k-point, with the atoms held where r²SCAN left them after a search in PBEsol, and corrected for its size", "program": "VASP 6.6.1, with our DFT code for the band gap and the permittivities, and pydefect 0.10.1 for the correction", "known_error": "Hydrogen's levels were 0.09 eV from measured ones on average in eight semiconductors, though in wide gaps it came out deep where a shallow state is also seen."}, "notes": ["Charges from +1 to −3 were calculated, in a supercell of 60 atoms whose images lie 9.9 Å apart. There, at one mean-value k-point, away from Γ, VASP relaxed 18 defect structures with PBEsol, and then, with r²SCAN, the best at each charge that the defect held. A relaxation stops, often at its first step in the second functional, once it is predicted to gain under 4 meV more in the first or 8 meV in the second, and that gain is counted. One that runs out of steps may have up to 50 meV left. The size correction (after Kumagai and Oba) uses a static permittivity of 18 to 32 by axis.", "The study in r²SCAN has these doubts. A charge more negative than −1 would be unusual for this defect, and isn't counted. Its last electrons may be trapped on the host's atoms beside it. Whether a charge more negative than −1 is stable isn't known, since that turns on an energy that this method can't give. The hybrid ran only on its structures, so a level beside a charge of −3 isn't settled here either.", "Only its likeliest places were calculated, so a lower one may have been missed. Only the nearest neighbours are listed, so longer bonds may be left out.", "In such a compound of Ta, HSE06's gap may be too wide as well as too narrow, and the levels' depths err with it.", "The remaining notes are on the crystal's structure and ground state.", "In a wide-gap oxide of Ti, V, Nb, Ta, Mo or W, the gap in r²SCAN is typically 0 to 15% below the measured edge of absorption, by our tests."], "caution": "Some of these results are doubtful; see the notes after them.", "values": {"host_band_gap_eV": 5.72, "stable_charges": [1, -1], "further_charges_may_be_stable": true, "transition_levels": [{"charges": "+1/-1", "above_valence_band_eV": 4.22, "below_conduction_band_eV": 1.5}]}, "structure": {"cell": {"a": 9.923, "b": 5.746, "c": 5.785, "beta": 125.39}, "sites": [["Sr", "4i", 0.2495, 0, 0.7412], ["In", "2a", 0, 0, 0], ["Ta", "2d", 0, 0.5, 0.5], ["O", "4i", 0.261, 0, 0.1848], ["O", "8j", 0.0415, 0.2585, 0.3029]], "relaxed_in": "r²SCAN", "starting_structure": "a calculated one from the Materials Project"}, "ground_state": {"method": "r²SCAN", "program": "our DFT code", "energy_above_hull_meV_per_atom": 0, "magnetic_order": "none"}, "notes_on_the_results": {"notes": ["VASP then ran HSE06 on six of the defect's structures and on the perfect cell, with the atoms held. Those are the states that were stable in r²SCAN or might become so, and the hybrid hasn't tested any other charge. The valence-band top is the perfect cell's highest level, moved by r²SCAN's step from its k-point to the true top, and the gap of 5.7 eV is HSE06's by our DFT code. These values leave out spin–orbit coupling, which narrows the ground state's gap by 0.02 eV.", "As the Fermi level rises through the gap, the defect's charge seems to go from +1 to −1, then −3. (+1/−1) lies 4.22 eV above the valence-band top and 1.50 eV below the conduction-band bottom. It takes more than one electron at once (negative U), and there the charge 0 lies 1.07 eV higher. (−1/−3) isn't settled, and came out 5.18 eV above the valence-band top and 0.54 eV below the conduction-band bottom. It takes more than one electron at once (negative U), and there the charge −2 lies 0.49 eV higher.", "Counting from the valence-band top, the study from r²SCAN's energies, in the same gap, has (+1/−1) at 4.17 eV; (−1/−3) at 5.22 eV. Not all of that study's levels are settled.", "At a charge of +1, it has 1 O at 1.00 Å. At a charge of −1, it has 1 Ta at 1.87 Å, 2 O at 2.15 Å and 2 Sr at 2.33 to 2.42 Å. At a charge of −3, it has 1 Ta at 1.87 Å, 2 O at 2.16 to 2.20 Å and 2 Sr at 2.32 to 2.35 Å, and one O atom has moved 1.0 Å away from it.", "At a charge of −3 at least one starting structure didn't settle, or rearranged the whole cell, and is left out.", "Another form of this crystal is 4 meV per atom lower, so this one may be unstable to a distortion that this supercell can't hold."]}, "run_times": {"this_property": ["Our DFT code, r²SCAN single point (10 atoms, 4×4×4 k-mesh): 10 s on 4 vCPUs (AMD EPYC).", "Our DFT code, HSE06 single point with band energies (10 atoms, 48 k-points, bands at 4 k-points): 37 s on 16 vCPUs (AMD EPYC).", "Our DFT code, r²SCAN single point with band energies (10 atoms, 5×5×5 k-mesh, bands at 4 k-points): 11 s on 4 vCPUs (AMD EPYC).", "Our DFT code, r²SCAN DFPT Γ-point phonons, permittivity and Born charges with their ground state (10 atoms, 4×4×4 k-mesh, further k-points of its own for the field's response): 16 s on 16 vCPUs (AMD EPYC).", "pydefect, finite-size charge corrections, 32 runs: 2 to 5 s each on 4 vCPUs, summing to 90 s.", "Its runs, timed or not, include those on the perfect crystal, and the semilocal search for the defect's structures."]}}